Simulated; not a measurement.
{"formula": "BaGeTeO6", "space_group": "P-6c2", "property": "point defect", "of": {"defect": "interstitial Te"}, "method": {"name": "r²SCAN supercell at one k-point, searched from several starting structures in PBEsol, relaxed in VASP, given its energies by single points in our DFT code, corrected for its size, and set against HSE06's band edges", "program": "VASP 6.6.1 for the supercells' structures, with our DFT code for their energies, our DFT code for the band edges and the permittivity, and pydefect 0.10.1 for the correction", "known_error": "This sort of defect wasn't checked systematically, but donors' levels deeper than 0.1 eV were 0.4 eV from measured ones on average, and anion vacancies' 0.6 eV; formation energies were 0.5 eV off for Schottky and Frenkel pairs, nearly all in halides, and a like calculation of neutral oxygen vacancies was 0.8 eV off. All those tests but the oxygen vacancies' had VASP's energies for the supercells, and not our DFT code's. The cells weren't relaxed again in our DFT code, which would usually change the energies only slightly. A capture's relaxation and emission peak are more sensitive to that."}, "notes": ["Charges from +4 to 0 were calculated, in a supercell of 72 atoms whose images lie 10.2 Å apart. There, at one mean-value k-point, away from Γ, VASP relaxed 19 defect structures with PBEsol, and then, with r²SCAN, the best at each charge that the defect held. A relaxation stops, often at its first step in the second functional, once it is predicted to gain under 4 meV more in the first or 8 meV in the second, and that gain is counted. One that runs out of steps may have up to 50 meV left. The size correction (after Kumagai and Oba) uses a static permittivity of 7.7 to 9.7 by axis.", "The remaining notes are on the crystal's structure and ground state.", "The gap in r²SCAN is typically 20 to 30% too narrow, by our tests."], "caution": "Some of these results are doubtful; see the notes after them.", "structure": {"cell": {"a": 5.109, "c": 11.669}, "sites": [["Ba", "2b", 0, 0, 0.25], ["Ge", "2c", "1/3", "2/3", 0], ["Te", "2e", "2/3", "1/3", 0], ["O", "12l", 0.0039, 0.3885, 0.093]], "relaxed_in": "r²SCAN", "starting_structure": "a calculated one from the Open Quantum Materials Database"}, "values": {"host_band_gap_eV": 4.95, "stable_charges": null, "transition_levels": [{"charges": "+4/+3", "above_valence_band_eV": 0.96, "below_conduction_band_eV": 3.98}, {"charges": "+3/+2", "above_valence_band_eV": 1.34, "below_conduction_band_eV": 3.61}, {"charges": "+2/+1", "above_valence_band_eV": 2.94, "below_conduction_band_eV": 2.01}, {"charges": "+1/0", "above_valence_band_eV": 3.11, "below_conduction_band_eV": 1.83}], "formation_energy_with_fermi_level_at_valence_band_top_eV": {"+4": -4.41, "+3": -3.45, "+2": -2.11, "+1": 0.83, "0": 3.95}, "formation_energy_with_fermi_level_in_mid_gap_eV": 2.84, "growth_for_these_energies": {"favours_the_defect": "most", "chemical_potentials_from_elements_at_0_K_eV": {"Te": -0.18}, "in_equilibrium_with": ["solid BaGe₄O₉ from the Materials Project", "solid BaTe₃O₇ from the Materials Project", "solid Ba₃Te₄O₁₁ from the Materials Project"]}, "opposite_growth": {"chemical_potentials_from_elements_at_0_K_eV": {"Te": -1.86}, "in_equilibrium_with": ["O₂ gas at 1000 K and 1 bar", "solid BaGeO₃ from OQMD"], "adds_to_formation_energy_eV": 1.68}, "unpaired_electrons": {"+4": 0, "+3": 1, "+2": 0, "+1": 1, "0": 0}, "capture_of_a_carrier": {"charge_before": 1, "captures": "hole", "zero_phonon_line_eV": 2.94, "relaxation_energy_eV": 1.82, "mean_phonon_energy_meV": 32, "huang_rhys_factor": null, "classical_barrier_to_nonradiative_capture_eV": 0.17, "emission_peak_if_radiative_eV": 1.12, "emission_width_at_300_K_eV": 0.77}}, "ground_state": {"method": "r²SCAN", "program": "our DFT code", "energy_above_hull_meV_per_atom": 0, "magnetic_order": "none"}, "notes_on_the_results": {"notes": ["Aligned by the mean electrostatic potential, HSE06's valence-band top lies 0.79 eV below r²SCAN's, and its conduction-band bottom 0.33 eV above r²SCAN's, whose gap is 3.82 eV with the supercell's settings. These values leave out spin–orbit coupling, which hardly changes the ground state's gap. Unless it is said below, a deep level stays put while those edges move, so its depth changes by that edge's shift.", "The formation energies and levels are from single points in our DFT code with r²SCAN, at the same k-point, on the structures that VASP relaxed: the perfect cell's and the defect's at charges of +4, +3, +2, +1 and 0. The elements' energies are our DFT code's too, as the chemical potentials are. The structures, the spins, the orbitals that decide which states count and the relaxation that follows a capture are VASP's. So are r²SCAN's own gap and band edges above, and the energy by which the perfect crystal traps a carrier, which therefore compares only roughly with the energies here.", "At a charge of +4, it has 6 O at 2.12 to 2.37 Å. At a charge of +3, with one unpaired electron and 60% of the atoms' spin on one Te, it has 4 O at 2.14 to 2.20 Å, and one Ba atom has moved 1.0 Å away from it. At a charge of +2, it has 4 O at 2.19 to 2.28 Å, and one Ba atom has moved 1.0 Å away from it. At a charge of +1, with one unpaired electron and 62% of the atoms' spin on one Te, it has 2 O at 2.15 Å, and one Ba atom has moved 0.9 Å away from it. At a charge of 0, it has 2 O at 2.17 Å, and one Ba atom has moved 1.2 Å away from it.", "From its element at 0 K, whatever else that would form, it costs 0.18 eV less.", "At a charge of +1 the defect can capture a hole from the valence-band top, which frees 2.94 eV. The atoms then move, by 14.0 amu^½ Å in mass-weighted distance, and give 1.82 eV to phonons, so the emission peaks at 1.12 eV. Of that relaxation, 0.36 eV is the correction for the cell's size, mostly for the ions' polarisation beyond it. The motion and its forces are only those within the cell. By the forces that set off that motion, the phonons' mean energy is 32 meV, and so the Huang–Rhys factor is 57. That makes the band 0.57 eV wide at half its height in the cold, and 0.77 eV at 300 K. The two states' parabolas cross 0.17 eV up, which is the classical barrier to capture without light. Any error in HSE06's gap passes into these energies. Stiff modes rule the phonons' mean energy, and far softer ones the atoms' motion, so that Huang–Rhys factor can't be trusted. The hole is taken from its band's edge, though by this method it first traps itself in this crystal, by 0.85 eV, which would lower the zero-phonon line by as much. In our tests in GaN, this method's emission peaks were 0.15 to 0.9 eV too low.", "No run was made at a negative charge, since the search stops where PBEsol shows no level of the defect's own for more electrons, so such a state isn't ruled out. The search stops at a charge of +4, though the defect has more electrons to lose. So a level may be missing, and the formation energy too high where the Fermi level is low.", "A separate search, for the crystal's doping limits, found this defect lower, with a formation energy at the valence-band top of −5.51 eV at a charge of +6 and −4.73 eV at +5 (for a charged state, that is VASP's energy plus the two codes' difference in this study). So which charges are stable isn't settled, nor is any level or energy that this undercuts.", "These numbers aren't settled, and are only for information. The charges that came out stable are +4, +3, +2, +1 and 0.", "O₂ is taken as no richer than at 1000 K and 1 bar, and all else is at 0 K. With the Fermi level less than 1.15 eV above the valence-band top its energy is below zero, so it would form until it had pushed the Fermi level back.", "The size correction reaches 3.8 eV, so the energy at a charge of +4 and +3 is less sure. By this method, the last hole at a charge of +4 is bound hardly more deeply, if at all, than one that traps itself in the perfect crystal, which gains 0.85 eV with its self-interaction avoided. So it may belong or pass to the host, and that charge may not be stable. The charge +1 is stable by only 0.09 eV, which is within this method's error, so it may not be stable at all. Each charge's spin was chosen at a k-point that splits degenerate levels, and in PBEsol unless another came close there, so a higher one may be the true one. Only its likeliest places were calculated, so a lower one may have been missed. Only the nearest neighbours are listed, so longer bonds may be left out. HSE06 often makes so wide a gap too narrow, by a few tenths of an eV or, in the widest, by over 2 eV, so levels may lie further from one edge or both than is given, and one just inside the true gap may be missed. The edges' error also passes into the formation energies of charged states, and of those with a shallow or localised carrier."]}, "run_times": {"this_property": ["Our DFT code, r²SCAN single point, 7 runs: from 15 s (18 atoms, 50 k-points) to 2.1 min (73 atoms, 1 k-point, spin-polarised, charged cell) on 4 vCPUs, summing to 6.0 min.", "Our DFT code, HSE06 single point with band energies (18 atoms, 32 k-points, bands at 1 k-point): 45 s on 16 vCPUs (AMD EPYC).", "Our DFT code, r²SCAN single point with band energies (18 atoms, 108 k-points, bands at 4 k-points): 20 s on 4 vCPUs (AMD EPYC).", "Our DFT code, r²SCAN DFPT Γ-point phonons, permittivity and Born charges with their ground state (18 atoms, 50 k-points, further k-points of its own for the field's response): 74 s on 16 vCPUs (Intel Xeon).", "pydefect, finite-size charge corrections, 21 runs: 2 to 3 s each on 4 vCPUs (AMD EPYC), summing to 49 s.", "Its runs, timed or not, include those on the perfect crystal, and any on an element, but not those behind its hull of competing phases."]}}